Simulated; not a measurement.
{"formula": "Ac6CdSi2S14", "space_group": "P3", "property": "relaxed structure and formation energy", "method": {"name": "r²SCAN+rVV10", "program": "dft", "known_error": "On compounds with a large volume per atom in our tests, it missed measured formation enthalpies by 0.06 eV per atom and volumes by 1.7% on average."}, "notes": ["A learned potential took the relaxation's first steps, and DFT finished it. No distortion of lower symmetry was looked for, except any that an order of spins or orbitals brings, so the crystal may be unstable against one.", "The values with spin–orbit coupling rest on a further run, with no atom moved. All the others leave it out.", "The hull is built from a list of measured and predicted phases of these elements, in the same method. Most of those were relaxed by a learned potential and then loosely by DFT, which in a few left the potential's cell as it was.", "A label such as Ac1 counts that element's sites, in the structure's order.", "Our list of phases has no other structure of this formula, so none was compared.", "Actinium has no stable isotope, so this crystal is radioactive.", "The gap in r²SCAN+rVV10 is typically 20 to 30% too narrow, by our tests."], "values": {"formation_energy_eV_per_atom": -2.024, "energy_above_hull_meV_per_atom": 0, "cohesive_energy_eV_per_atom": 5.37, "band_gap_eV": 2.51, "gap_is_direct": false, "least_direct_gap_eV": 2.55, "density_g_per_cm3": 5.66, "volume_Å3_per_atom": 25.27, "magnetic_order": "none", "formation_energy_with_spin_orbit_eV_per_atom": -2.019, "band_gap_with_spin_orbit_eV": 2.51, "least_direct_gap_with_spin_orbit_eV": 2.55, "dimensions_of_bonding": 3, "is_polar": true, "nearest_neighbours_Å": {"Si–S": 2.1, "Cd–S": 2.73, "Ac–S": 2.97}, "neighbours": {"Cd": "6 S (3 at 2.73 and 3 at 2.75 Å) and 6 Ac (3 at 3.68 and 3 at 3.71 Å) [CdS₆ octahedron, angles 84 to 96°]", "Ac1": "8 S at 2.97 to 3.21 Å and 1 Cd at 3.68 Å", "Ac2": "8 S at 2.99 to 3.21 Å", "Si1 and Si2": "4 S at 2.10 to 2.14 Å [SiS₄ tetrahedron]", "S1, S2, S4 and S6": "1 Si at 2.10 to 2.14 Å and 3 Ac at 3.01 to 3.21 Å", "S3 and S5": "1 Cd at 2.73 to 2.75 Å and 4 Ac at 2.97 to 3.17 Å"}, "shortest_distances_of_other_pairs_Å": {"Ac–Si": 3.81}, "lowest_mixture_of_other_formulas": [{"formula": "Ac2SiS5", "space_group": "P2_1/c", "share_of_atoms": 0.696, "formation_energy_eV_per_atom": -1.977, "structure_is_by_analogy": true}, {"formula": "Ac2S3", "space_group": "Pnma", "share_of_atoms": 0.217, "formation_energy_eV_per_atom": -2.557, "structure_is_by_analogy": true}, {"formula": "CdS", "space_group": "P6_3mc", "share_of_atoms": 0.087, "formation_energy_eV_per_atom": -0.786, "structure_is_from": "the Materials Project"}], "energy_above_that_mixture_meV_per_atom": -25}, "structure": {"cell": {"a": 10.702, "c": 5.86}, "sites": [["Cd", "1a", 0, 0, 0.0091], ["Ac", "3d", 0.1187, 0.358, 0.2588], ["Ac", "3d", 0.3585, 0.2383, 0.7504], ["Si", "1b", "1/3", "2/3", 0.6764], ["Si", "1c", "2/3", "1/3", 0.1669], ["S", "1b", "1/3", "2/3", 0.0349], ["S", "1c", "2/3", "1/3", 0.5262], ["S", "3d", 0.0818, 0.2483, 0.7708], ["S", "3d", 0.1228, 0.5958, 0.5405], ["S", "3d", 0.2478, 0.1682, 0.254], ["S", "3d", 0.5274, 0.1222, 0.0335]], "relaxed_in": "r²SCAN+rVV10", "before_relaxation": {"source": "a guess, made by putting other elements into another crystal's structure, and relaxing or resizing it with learned potentials", "space_group": "P3", "cell": {"a": 10.818, "c": 5.778}, "sites": [["Cd", "1a", 0, 0, 0], ["Ac", "3d", 0.1148, 0.3538, 0.2554], ["Ac", "3d", 0.3545, 0.2381, 0.7457], ["Si", "1b", "1/3", "2/3", 0.6782], ["Si", "1c", "2/3", "1/3", 0.1669], ["S", "1b", "1/3", "2/3", 0.0406], ["S", "1c", "2/3", "1/3", 0.5293], ["S", "3d", 0.0785, 0.245, 0.7625], ["S", "3d", 0.1246, 0.5964, 0.5428], ["S", "3d", 0.2442, 0.1682, 0.2462], ["S", "3d", 0.528, 0.1243, 0.0334]]}}, "notes_on_the_results": {"notes": ["Through its 6 S, Cd shares faces with 6 Ac, and corners with 6 Ac. Through its 8 S, each Ac shares faces with 1 Cd and 2 Ac, edges with 4 Ac and 1 Si, and corners with 1 Cd, 6 Ac and 2 Si. Through its 4 S, each Si shares edges with 3 Ac, and corners with 6 Ac.", "The formation energy is relative to hcp Cd, fcc Ac, diamond Si and orthorhombic S₈.", "The relaxed crystal is itself among the listed phases, one built by analogy with a form of La₆CdSi₂S₁₄.", "No moments survive from a start with parallel spins.", "The band gap is indirect, from M to a point near k = (0.32, 0.32, 0). At their nearest, the two edges' k-points lie 0.19 Å⁻¹ apart. The least direct gap lies at M. Here k is in the reciprocal axes of the conventional cell."]}, "run_times": {"relaxation_and_ground_state": ["The learned potential PET-MAD, first guess at the structure, which DFT may not use (23 atoms): 12 s on 4 vCPUs (AMD EPYC).", "r²SCAN+rVV10 single point, 2 runs (23 atoms): 36 s (18 k-points, spin-polarised) and 47 s (60 k-points) on 16 vCPUs.", "r²SCAN+rVV10 single point (23 atoms, 16 k-points): 81 s on 4 vCPUs (Intel Xeon).", "r²SCAN+rVV10 relaxation (23 atoms, 18 k-points, 8 steps): 3.2 min on 16 vCPUs (Intel Xeon).", "r²SCAN+rVV10 single point with band energies, 3 runs (23 atoms, 24 k-points): from 36 s (bands at 32 k-points) to 68 s (bands at 33 k-points) on 16 vCPUs, summing to 2.7 min.", "r²SCAN+rVV10+SOC single point with band energies (23 atoms, 16 k-points, bands at 10 k-points): 2.9 min on 16 vCPUs (Intel Xeon).", "Together these used 2.8 vCPU-hours."]}}